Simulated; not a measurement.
{"formula": "Mg2Cd2O3(OH)2", "space_group": "P-3m1", "property": "band gap", "method": {"name": "HSE06, without phonons or spin–orbit coupling, but for the values that name the coupling", "program": "dft", "known_error": "In our tests on 31 oxides and halides of Zn, Cd, Ga, In, Ge, Sn or Sb, HSE06's gap was nearly always narrower than the measured one, by 0.55 eV on average."}, "structure": {"cell": {"a": 3.168, "c": 12.598}, "sites": [["Mg", "2c", 0, 0, 0.3191], ["Cd", "2d", "1/3", "2/3", 0.1125], ["O", "1a", 0, 0, 0], ["O", "2d", "1/3", "2/3", 0.3999], ["O", "2d", "1/3", "2/3", 0.7719], ["H", "2d", "1/3", "2/3", 0.4763]], "relaxed_in": "r²SCAN+rVV10", "starting_structure": "a calculated one, made by putting other elements into a structure from the Materials Project or the Crystallography Open Database and relaxing it with the learned potential PET-OMat"}, "values": {"band_gap_eV": 2.75, "gap_type": "direct", "valence_top_at": "Γ", "conduction_bottom_at": "Γ", "least_direct_gap_eV": 2.75, "band_gap_with_spin_orbit_eV": 2.74}, "ground_state": {"method": "r²SCAN+rVV10", "program": "dft", "energy_above_hull_meV_per_atom": 32, "band_gap_eV": 1.85, "magnetic_order": "none"}, "notes_on_the_results": {"notes": ["The gap with spin–orbit coupling is HSE06's, less the 0.01 eV that the coupling takes from the gap in r²SCAN on this structure."]}, "run_times": {"this_property": ["HSE06 single point with band energies (11 atoms, 98 k-points, bands at 3 k-points): 14 s on 16 vCPUs (Intel Xeon).", "r²SCAN single point, 2 runs (11 atoms): 6 s (98 k-points) and 15 s (432 k-points) on 4 vCPUs (Intel Xeon).", "r²SCAN single point with band energies, 2 runs (11 atoms, 98 k-points): 8 s (bands at 4 k-points) and 17 s (bands at 95 k-points) on 4 vCPUs (Intel Xeon).", "r²SCAN+SOC single point with band energies (11 atoms, 98 k-points, with a search for the band edges over many further k-points): 4 s on 16 vCPUs (Intel Xeon).", "Together these used 7.9 vCPU-minutes.", "Of these, the runs added for a study of the band edges with spin–orbit coupling (methods run: r²SCAN, r²SCAN+SOC) used 4.1 vCPU-minutes.", "A calculation may also rest on runs that weren't added for it."]}}